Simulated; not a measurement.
{"series": "Mean threshold displacement energies of Si", "what_changes": "the crystal", "about": "These values are gathered from the members' own records, and the series may have further members that aren't given here. A pair of members is compared in the methods that have both. The methods disagree on it if two put it in opposite orders, each by more than any stated margin, and it's otherwise too close to tell if one is within that margin. Signs are counted likewise. A percentage is null where the mean size is within the margin. Agreement between methods doesn't show that they're right.", "quantities": [{"quantity": "the mean over random directions of the threshold for any lasting damage, in eV", "methods_and_checks": [{"for": ["Si, bonded to 3 N and 1 O, in Si2N2O (sinoite structure)", "Si, bonded to 4 O, in SiO2 (α-quartz structure)"], "about": "Molecular dynamics in r²SCAN, in VASP, from rest, in cells of about 140 to 200 atoms. The damage may be among any of the crystal's elements, and not only the struck one. In oxides this method missed its check against measurements. It sets r²SCAN's least threshold for a vacancy and an interstitial, over 10 to 16 directions, against one study's least threshold for each atom, as measured by irradiation with electrons: Al in Al2O3, 16.4 against 18 eV (−9%, Radiation Effects 74, 181 (1983)); O in Al2O3, 21.6 against 76 eV (−72%, Radiation Effects 74, 181 (1983)); O in MgO, 19.7 against 49 eV (−60%, J. Chem. Phys. 90, 807 (1989)). Other measurements for O in Al2O3 run from 40 to 90 eV. The median error is 60%, against a pass mark of 25%. Of the 3 pairs whose measured values differ by a factor of 1.5 or more, 3 are in the right order, against a mark of 80%, and the error in their log ratios is 81% of those ratios' size, against a mark of 50%. That is 3 of the 6 atoms that were planned, and the rest were left out for their cost and their little use in chips. Our damage may be among any element and has to last only a picosecond or less, whereas a measurement is put down to one element, and sees only defects that last far longer. The cause of the miss isn't known. These lowest pairs were each run for 0.5 ps at about 280 K and at 890 K. That of O in Al2O3 healed in one of its two runs, but the next lowest, at 23.7 eV, lasted, as did the other two."}, {"for": ["Si, bonded to 4 C, in SiC (4H structure)", "Si, bonded to 4 Ge, in SiGe (zinc blende structure)"], "about": "Molecular dynamics in r²SCAN, in VASP, from rest, in cells of about 140 to 200 atoms. The damage may be among any of the crystal's elements, and not only the struck one. In tetrahedral semiconductors this method passed its check against measurements. It sets r²SCAN's least threshold for a vacancy and an interstitial, over 10 to 16 directions, against one study's least threshold for each atom, as measured by irradiation with electrons: Si in Si, 10.4 against 12.9 eV (−19%, Loferski and Rappaport, Phys. Rev. 111, 432 (1958)); Ge in Ge, 9.52 against 14.5 eV (−34%, Loferski and Rappaport, Phys. Rev. 111, 432 (1958)); C in diamond, 31.1 against 35 eV (−11%, Phys. Rev. B 14, 3690 (1976)); C in SiC (3C), 18 against 21 eV (−14%, Limoge, C. R. Physique 9, 370 (2008)); As in GaAs, 10.4 against 10 eV (+4%, Barry et al., IEEE Trans. Nucl. Sci. 37, 1726 (1990)); P in InP, 10.4 against 8 eV (+30%, Massarani and Bourgoin, Phys. Rev. B 34, 2470 (1986)); Ga in GaN, 23.7 against 19 eV (+25%, IEEE Trans. Nucl. Sci. (2002)). The median error is 19%, against a pass mark of 25%. Of the 13 pairs whose measured values differ by a factor of 1.5 or more, 11 are in the right order, against a mark of 80%, and the error in their log ratios is 32% of those ratios' size, against a mark of 50%. Our rule for an empty site was changed after InP's first results had been seen. That is 7 of the 14 atoms that were planned, and the rest were left out for their cost and their little use in chips. Indium in InP wasn't among them, as its two measurements disagree (3 to 4 eV, and 6.7), but our 10.4 eV is at least 55% over both, and with 6.7 the pairs' order would just miss its mark. Our damage may be among any element and has to last only a picosecond or less, whereas a measurement is put down to one element, and sees only defects that last far longer."}, {"for": ["Si, bonded to 4 N, in Si3N4 (β-Si₃N₄ structure)"], "about": "Molecular dynamics in r²SCAN, in VASP, from rest, in cells of about 140 to 200 atoms. The damage may be among any of the crystal's elements, and not only the struck one. In crystals of this sort these thresholds haven't been checked against measurements. In oxides, the same method's least thresholds for O came out 60% and 72% under two measured ones."}, {"for": ["Si, bonded to 4 Si, in Si (diamond structure)"], "about": "Molecular dynamics in r²SCAN, in VASP, from rest, in cells of about 140 to 200 atoms. The damage may be among any of the crystal's elements, and not only the struck one. In this crystal it's read from the last, warm frame, with no relaxation, so the thresholds may be too low. In tetrahedral semiconductors this method passed its check against measurements. It sets r²SCAN's least threshold for a vacancy and an interstitial, over 10 to 16 directions, against one study's least threshold for each atom, as measured by irradiation with electrons: Si in Si, 10.4 against 12.9 eV (−19%, Loferski and Rappaport, Phys. Rev. 111, 432 (1958)); Ge in Ge, 9.52 against 14.5 eV (−34%, Loferski and Rappaport, Phys. Rev. 111, 432 (1958)); C in diamond, 31.1 against 35 eV (−11%, Phys. Rev. B 14, 3690 (1976)); C in SiC (3C), 18 against 21 eV (−14%, Limoge, C. R. Physique 9, 370 (2008)); As in GaAs, 10.4 against 10 eV (+4%, Barry et al., IEEE Trans. Nucl. Sci. 37, 1726 (1990)); P in InP, 10.4 against 8 eV (+30%, Massarani and Bourgoin, Phys. Rev. B 34, 2470 (1986)); Ga in GaN, 23.7 against 19 eV (+25%, IEEE Trans. Nucl. Sci. (2002)). The median error is 19%, against a pass mark of 25%. Of the 13 pairs whose measured values differ by a factor of 1.5 or more, 11 are in the right order, against a mark of 80%, and the error in their log ratios is 32% of those ratios' size, against a mark of 50%. Our rule for an empty site was changed after InP's first results had been seen. That is 7 of the 14 atoms that were planned, and the rest were left out for their cost and their little use in chips. Indium in InP wasn't among them, as its two measurements disagree (3 to 4 eV, and 6.7), but our 10.4 eV is at least 55% over both, and with 6.7 the pairs' order would just miss its mark. Our damage may be among any element and has to last only a picosecond or less, whereas a measurement is put down to one element, and sees only defects that last far longer."}], "members": [{"member": "Si, bonded to 3 N and 1 O, in Si2N2O (sinoite structure)", "note": "It's the mean of only 6 directions, with a standard error of 11%. In 3 of its 6 directions, the kick empties a site of another element, and none of Si.", "r²SCAN": 47.0}, {"member": "Si, bonded to 4 C, in SiC (4H structure)", "note": "It's the mean of only 6 directions, with a standard error of 22%. In 2 of its 6 directions, the kick empties a site of another element, and none of Si.", "r²SCAN": 52.4}, {"member": "Si, bonded to 4 Ge, in SiGe (zinc blende structure)", "note": "It's the mean of only 6 directions, with a standard error of 17%.", "r²SCAN": 17.2}, {"member": "Si, bonded to 4 N, in Si3N4 (β-Si₃N₄ structure)", "note": "It's the mean of only 6 directions, with a standard error of 13%. In 1 of its 6 directions, the kick empties a site of another element, and none of Si.", "r²SCAN": 62.8}, {"member": "Si, bonded to 4 O, in SiO2 (α-quartz structure)", "note": "It's the mean of only 6 directions, with a standard error of 5%. In 1 of its 6 directions, the kick empties a site of another element, and none of Si.", "r²SCAN": 34.4}, {"member": "Si, bonded to 4 Si, in Si (diamond structure)", "note": "It's the mean of only 24 directions, with a standard error of 6%. These means are well under those of a published study by DFT dynamics in the LDA, with a minimal basis, which has 24 eV for any damage and 36 eV for a vacancy and an interstitial (Holmström, Kuronen and Nordlund, Phys. Rev. B 78, 045202 (2008)). The cause of the difference isn't known. It doesn't seem to be the length of our trajectories, since all 16 pairs that we followed to about 3 ps lasted.", "r²SCAN": 17.9}]}, {"quantity": "the mean over random directions of the threshold for a vacancy and an interstitial, in eV", "methods_and_checks": [{"for": ["Si, bonded to 3 N and 1 O, in Si2N2O (sinoite structure)", "Si, bonded to 4 O, in SiO2 (α-quartz structure)"], "about": "Molecular dynamics in r²SCAN, in VASP, from rest, in cells of about 140 to 200 atoms. The damage may be among any of the crystal's elements, and not only the struck one. In oxides this method missed its check against measurements. It sets r²SCAN's least threshold for a vacancy and an interstitial, over 10 to 16 directions, against one study's least threshold for each atom, as measured by irradiation with electrons: Al in Al2O3, 16.4 against 18 eV (−9%, Radiation Effects 74, 181 (1983)); O in Al2O3, 21.6 against 76 eV (−72%, Radiation Effects 74, 181 (1983)); O in MgO, 19.7 against 49 eV (−60%, J. Chem. Phys. 90, 807 (1989)). Other measurements for O in Al2O3 run from 40 to 90 eV. The median error is 60%, against a pass mark of 25%. Of the 3 pairs whose measured values differ by a factor of 1.5 or more, 3 are in the right order, against a mark of 80%, and the error in their log ratios is 81% of those ratios' size, against a mark of 50%. That is 3 of the 6 atoms that were planned, and the rest were left out for their cost and their little use in chips. Our damage may be among any element and has to last only a picosecond or less, whereas a measurement is put down to one element, and sees only defects that last far longer. The cause of the miss isn't known. These lowest pairs were each run for 0.5 ps at about 280 K and at 890 K. That of O in Al2O3 healed in one of its two runs, but the next lowest, at 23.7 eV, lasted, as did the other two."}, {"for": ["Si, bonded to 4 C, in SiC (4H structure)", "Si, bonded to 4 Ge, in SiGe (zinc blende structure)"], "about": "Molecular dynamics in r²SCAN, in VASP, from rest, in cells of about 140 to 200 atoms. The damage may be among any of the crystal's elements, and not only the struck one. In tetrahedral semiconductors this method passed its check against measurements. It sets r²SCAN's least threshold for a vacancy and an interstitial, over 10 to 16 directions, against one study's least threshold for each atom, as measured by irradiation with electrons: Si in Si, 10.4 against 12.9 eV (−19%, Loferski and Rappaport, Phys. Rev. 111, 432 (1958)); Ge in Ge, 9.52 against 14.5 eV (−34%, Loferski and Rappaport, Phys. Rev. 111, 432 (1958)); C in diamond, 31.1 against 35 eV (−11%, Phys. Rev. B 14, 3690 (1976)); C in SiC (3C), 18 against 21 eV (−14%, Limoge, C. R. Physique 9, 370 (2008)); As in GaAs, 10.4 against 10 eV (+4%, Barry et al., IEEE Trans. Nucl. Sci. 37, 1726 (1990)); P in InP, 10.4 against 8 eV (+30%, Massarani and Bourgoin, Phys. Rev. B 34, 2470 (1986)); Ga in GaN, 23.7 against 19 eV (+25%, IEEE Trans. Nucl. Sci. (2002)). The median error is 19%, against a pass mark of 25%. Of the 13 pairs whose measured values differ by a factor of 1.5 or more, 11 are in the right order, against a mark of 80%, and the error in their log ratios is 32% of those ratios' size, against a mark of 50%. Our rule for an empty site was changed after InP's first results had been seen. That is 7 of the 14 atoms that were planned, and the rest were left out for their cost and their little use in chips. Indium in InP wasn't among them, as its two measurements disagree (3 to 4 eV, and 6.7), but our 10.4 eV is at least 55% over both, and with 6.7 the pairs' order would just miss its mark. Our damage may be among any element and has to last only a picosecond or less, whereas a measurement is put down to one element, and sees only defects that last far longer."}, {"for": ["Si, bonded to 4 N, in Si3N4 (β-Si₃N₄ structure)"], "about": "Molecular dynamics in r²SCAN, in VASP, from rest, in cells of about 140 to 200 atoms. The damage may be among any of the crystal's elements, and not only the struck one. In crystals of this sort these thresholds haven't been checked against measurements. In oxides, the same method's least thresholds for O came out 60% and 72% under two measured ones."}, {"for": ["Si, bonded to 4 Si, in Si (diamond structure)"], "about": "Molecular dynamics in r²SCAN, in VASP, from rest, in cells of about 140 to 200 atoms. The damage may be among any of the crystal's elements, and not only the struck one. In this crystal it's read from the last, warm frame, with no relaxation, so the thresholds may be too low. In tetrahedral semiconductors this method passed its check against measurements. It sets r²SCAN's least threshold for a vacancy and an interstitial, over 10 to 16 directions, against one study's least threshold for each atom, as measured by irradiation with electrons: Si in Si, 10.4 against 12.9 eV (−19%, Loferski and Rappaport, Phys. Rev. 111, 432 (1958)); Ge in Ge, 9.52 against 14.5 eV (−34%, Loferski and Rappaport, Phys. Rev. 111, 432 (1958)); C in diamond, 31.1 against 35 eV (−11%, Phys. Rev. B 14, 3690 (1976)); C in SiC (3C), 18 against 21 eV (−14%, Limoge, C. R. Physique 9, 370 (2008)); As in GaAs, 10.4 against 10 eV (+4%, Barry et al., IEEE Trans. Nucl. Sci. 37, 1726 (1990)); P in InP, 10.4 against 8 eV (+30%, Massarani and Bourgoin, Phys. Rev. B 34, 2470 (1986)); Ga in GaN, 23.7 against 19 eV (+25%, IEEE Trans. Nucl. Sci. (2002)). The median error is 19%, against a pass mark of 25%. Of the 13 pairs whose measured values differ by a factor of 1.5 or more, 11 are in the right order, against a mark of 80%, and the error in their log ratios is 32% of those ratios' size, against a mark of 50%. Our rule for an empty site was changed after InP's first results had been seen. That is 7 of the 14 atoms that were planned, and the rest were left out for their cost and their little use in chips. Indium in InP wasn't among them, as its two measurements disagree (3 to 4 eV, and 6.7), but our 10.4 eV is at least 55% over both, and with 6.7 the pairs' order would just miss its mark. Our damage may be among any element and has to last only a picosecond or less, whereas a measurement is put down to one element, and sees only defects that last far longer."}], "members": [{"member": "Si, bonded to 3 N and 1 O, in Si2N2O (sinoite structure)", "note": "It's the mean of only 6 directions, with a standard error of 17%. In 5 of its 6 directions, the kick empties a site of another element, and none of Si.", "r²SCAN": 53.5}, {"member": "Si, bonded to 4 C, in SiC (4H structure)", "note": "It's the mean of only 6 directions, with a standard error of 23%. In 3 of its 6 directions, the kick empties a site of another element, and none of Si.", "r²SCAN": 53.9}, {"member": "Si, bonded to 4 Ge, in SiGe (zinc blende structure)", "note": "It's the mean of only 6 directions, with a standard error of 32%. In 1 of its 6 directions, the kick empties a site of another element, and none of Si.", "r²SCAN": 24.9}, {"member": "Si, bonded to 4 N, in Si3N4 (β-Si₃N₄ structure)", "note": "It's the mean of only 6 directions, with a standard error of 13%. In 1 of its 6 directions, the kick empties a site of another element, and none of Si.", "r²SCAN": 62.8}, {"member": "Si, bonded to 4 O, in SiO2 (α-quartz structure)", "note": "It's the mean of only 6 directions, with a standard error of 11%. In 1 of its 6 directions, the kick empties a site of another element, and none of Si.", "r²SCAN": 42.3}, {"member": "Si, bonded to 4 Si, in Si (diamond structure)", "note": "It's the mean of only 24 directions, with a standard error of 7%. These means are well under those of a published study by DFT dynamics in the LDA, with a minimal basis, which has 24 eV for any damage and 36 eV for a vacancy and an interstitial (Holmström, Kuronen and Nordlund, Phys. Rev. B 78, 045202 (2008)). The cause of the difference isn't known. It doesn't seem to be the length of our trajectories, since all 16 pairs that we followed to about 3 ps lasted.", "r²SCAN": 18.4}]}]}